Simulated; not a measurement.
{"film": "amorphous Al₂O₃", "guest": "Ir", "method": "Plane-wave PAW DFT in our DFT code, at Γ, in fixed periodic cells with one added atom of the guest. Many starts were proposed by a learned potential, and r²SCAN found every structure here, with a cutoff of 330 eV, coarse grids and a held total spin. Energies are single points at those structures, with a free spin and the program's search for lower electronic states, in r²SCAN, r²SCAN+rVV10 and PBEsol at 570 eV, and in HSE06 and DD-PBE0 at 510 eV. (The cutoffs are smooth, and the program's warnings quote their upper ends, 10% higher.) Another method may prefer another site, spin or path than r²SCAN's. DD-PBE0 is PBE0 with 1/ε∞ of exact exchange, here 0.36. A full shell with a wide gap was tested for a magnetic state only in r²SCAN. There is no spin–orbit coupling, and no thermal or zero-point term. A cell's highest filled and lowest empty Kohn–Sham levels are given where they lie at the guest, shifted for its images, which can put them outside the gap.", "cells": "The film is modelled by 6 periodic cells, with no surface, which were chosen from 8 for a low energy and a wide gap. First the learned potential PET-MAD-S 1.6 quenched them from the melt at a median rate of about 60 K/ps, with springs to keep hot anions from pairing. r²SCAN, in an earlier build of our DFT code, then aged each by keeping whichever of over 100 local disturbances lowered it, and r²SCAN+rVV10 relaxed it to zero stress. This record uses 4 of them.", "check_against_measurements": "We found no measured energy of solution or charge level to check these against. Ten ions' bonds in silica, two silicate glasses and As₂Se₃ were a mean of 3.7% from those in X-ray absorption, and mostly too long, which missed our mark of 3%. The measured ions have compensating charges nearby, which these lack, and six are in a glass of another composition.", "known_errors": "Cells scatter by a median 0.14 eV, and in 10 trials another seed's first search moved the stablest energy by a mean of 0.15 eV (each about 6% of a typical one), and at worst by 0.65 eV. In cells four times as large, 9 energies at charge +1 moved by a mean of 0.02 eV (about 1%), 16 at +2 by 0.10 eV (2%), and 10 at higher charges by 0.25 eV (5%), and at worst by 0.53 eV. About a tenth of charged sites have a potential that is centred away from the guest, and can be further off. VASP's r²SCAN, at the same structures, differed from 21 energies of solution by a mean of 0.04 eV (1.5%). A search twice as hard found a site over 0.1 eV lower for 16 of 81 charges, and ended that much higher for 3. Real films have rarer and deeper sites, and other defects, than a few small cells do, and their density may differ.", "film_alone": {"atoms_in_a_cell": {"Al": 44, "O": 66}, "density_g_per_cm3": 3.18, "r²SCAN_permittivity_at_Γ_as_a_median_of_three_cells": {"static": 7.99, "optical": 2.79}, "gap_at_Γ_eV": {"r²SCAN": 4.46, "r²SCAN+rVV10": 4.38, "PBEsol": 3.7, "HSE06": 5.53, "DD-PBE0": 7.41}}, "definitions": "An energy of solution is that of moving one atom from its own crystal (fcc Ir, relaxed in each semilocal method on a dense mesh), or from the vacuum, to the lowest site found in a cell. Any electrons go to or from the middle of that method's gap. A real contact sets another Fermi level, and each eV higher adds the charge × 1 eV, so a negative energy needn't mean that the metal dissolves. A charge is the whole cell's, and needn't be the guest's oxidation state. Its images are corrected by Kumagai and Oba's scheme. Charges from −1 to +3 were tried. A learned potential relaxed over 100 starts in a cell, in its voids and its bonds, and at each charge r²SCAN relaxed the lowest few and some others. In cell 1 r²SCAN also started from low sites found there for Pb, Zr and Au. In cell 2 r²SCAN also started from low sites found there for Fe, Mn and Ta. In cell 3 r²SCAN also started from low sites found there for Mo, Nb and V. In cell 4 r²SCAN also started from low sites found there for Y, Hf, W and Pd. The guest replaces no atom, so a slow reaction with the film could end lower. A charge has values only if r²SCAN leaves no loose electron, hole or spin in the film in at least half of the cells, though the film's own bonds may take up or give a pair of electrons. A level under 0 or over the gap lies in a band. Two of the film's atoms count as bonded up to 0.33 Å over their covalent radii's sum, unless both are Si, Ge, B or P and they share two or more N, O or C neighbours. A bond is listed as broken or made only if their distance also changes by over 0.5 Å, and a metal's contacts with metals, Si or Ge aren't listed.", "stablest_charge_at_mid-gap": {"r²SCAN": "+1", "r²SCAN+rVV10": "+1", "PBEsol": "+1", "HSE06": "+2", "DD-PBE0": "+2"}, "its_mean_energy_of_solution_eV": {"from_its_crystal": {"r²SCAN": 4.06, "r²SCAN+rVV10": 4.0, "PBEsol": 4.15}, "from_the_free_atom": {"r²SCAN": -3.04, "r²SCAN+rVV10": -3.57, "PBEsol": -4.22, "HSE06": -3.04, "DD-PBE0": -3.36}}, "references'_moments_μB": {"the_free_atom": 3.0}, "mean_charge_levels_over_the_valence_edge_eV": {"r²SCAN": {"+3/+2": 1.37, "+2/+1": 2.01, "+1/0": 2.38, "0/−1": 2.6}, "r²SCAN+rVV10": {"+3/+2": 1.36, "+2/+1": 2.03, "+1/0": 2.38, "0/−1": 2.59}, "PBEsol": {"+3/+2": 1.11, "+2/+1": 1.72, "+1/−1": 2.1}, "HSE06": {"+3/+2": 2.18, "+2/+1": 2.86, "+1/0": 3.34, "0/−1": 3.46}, "DD-PBE0": {"+3/+2": 3.23, "+2/+1": 3.98, "+1/0": 4.5, "0/−1": 4.71}}, "methods_agree_on": {"the_stablest_charge": false, "the_sign_from_its_crystal": true, "the_sign_from_the_free_atom": true}, "by_charge": {"−1": {"mean_from_its_crystal_eV": {"r²SCAN": 4.57, "r²SCAN+rVV10": 4.58, "PBEsol": 4.65}, "mean_from_the_free_atom_eV": {"r²SCAN": -2.53, "r²SCAN+rVV10": -2.99, "PBEsol": -3.73, "HSE06": -1.68, "DD-PBE0": -1.29}, "r²SCAN_lowest_sites": {"cell 1": {"from_its_crystal_eV": 5.17, "charge_correction_in_that_eV": 0.19, "film's_bonds_changed": {"broken": {"Al–O": 1}, "made": {"Al–O": 2}}, "neighbours_Å": "O 2.08, O 2.20, Al 2.44, Al 2.48, Al 2.62", "guest's_Bader_charge_e": -1.07, "cell's_moment_μB": 0, "highest_filled_level": {"over_the_film's_valence_edge_eV": 2.05, "share_on_the_guest": 0.74}, "atoms_within_3.6_Å_of_the_guest_xyz": "O 1.70 -0.50 -1.08; O -1.77 0.92 0.93; Al 0.96 1.59 1.58; Al -1.30 2.04 -0.58; Al 0.12 -1.98 1.71; Al 2.53 -0.63 0.59; Al 1.50 1.23 -1.86; O -2.16 0.86 -1.68; O -0.11 2.85 0.46; O 1.97 0.11 2.20; Al -2.69 -0.58 1.18; O 1.83 -2.24 0.98; O -0.18 2.11 -2.20; O -1.63 -1.57 2.21; Al -1.03 0.48 -3.04; Al 1.19 -1.73 -2.51; O -2.77 -1.74 -0.23; O 0.71 0.04 -3.21; O -0.36 -3.36 0.70; O -1.58 -1.31 -2.78; O -0.18 1.93 2.90; Al -3.05 -0.70 -1.74"}, "cell 2": {"from_its_crystal_eV": 4.66, "charge_correction_in_that_eV": 0.22, "film's_bonds_changed": {"broken": {"Al–O": 2}, "made": {"Al–O": 1}}, "neighbours_Å": "O 2.10, O 2.12, Al 2.36, Al 2.44, Al 2.63", "guest's_Bader_charge_e": -0.95, "cell's_moment_μB": 0, "highest_filled_level": {"over_the_film's_valence_edge_eV": 2.52, "share_on_the_guest": 0.78}, "atoms_within_3.6_Å_of_the_guest_xyz": "O -1.86 0.58 -0.77; O 1.99 -0.31 0.65; Al 1.88 1.21 -0.75; Al -0.67 2.09 -1.08; Al -1.12 -0.16 2.38; O -0.64 -1.97 2.07; O -0.99 -2.63 -0.87; O 1.02 2.73 -1.09; O -2.70 0.12 1.69; Al -2.76 1.58 0.59; Al -2.03 0.15 -2.52; Al -0.28 -3.23 0.65; O 1.43 -3.06 0.06; Al 2.83 -1.89 0.40; O -0.69 1.57 2.97; O 2.37 0.75 -2.43; O -1.21 1.78 -2.80; O -1.82 3.09 -0.09"}, "cell 3": {"from_its_crystal_eV": 4.76, "charge_correction_in_that_eV": 0.22, "film's_bonds_changed": {"broken": {"Al–O": 1}}, "neighbours_Å": "O 2.11, O 2.15, Al 2.43, Al 2.46, Al 2.47, O 2.63, Al 3.17", "guest's_Bader_charge_e": -1.02, "cell's_moment_μB": 0, "highest_filled_level": {"over_the_film's_valence_edge_eV": 2.43, "share_on_the_guest": 0.76}, "atoms_within_3.6_Å_of_the_guest_xyz": "O -1.70 0.94 -0.81; O 1.91 -0.57 0.83; Al 1.89 -1.27 -0.85; Al -0.28 -0.40 -2.41; Al 1.94 1.22 0.90; O -1.57 1.14 1.78; Al -0.88 2.43 -1.50; O 0.10 1.37 -2.70; O -1.79 -1.39 -2.02; O 1.01 1.77 2.26; Al -2.87 1.11 0.51; Al -1.59 -2.62 -0.81; O 1.02 -1.74 -2.46; O -0.31 3.17 0.16; Al -0.58 2.73 1.85; Al -1.59 0.05 3.16; O -0.06 -3.53 -0.70"}, "cell 4": {"from_its_crystal_eV": 3.7, "charge_correction_in_that_eV": 0.26, "film's_bonds_changed": {"broken": {"Al–O": 17}, "made": {"Al–O": 16}}, "neighbours_Å": "O 2.03, O 2.16, Al 2.31, O 2.36, Al 2.38", "guest's_Bader_charge_e": -1.0, "cell's_moment_μB": 0, "highest_filled_level": {"over_the_film's_valence_edge_eV": 2.47, "share_on_the_guest": 0.69}, "atoms_within_3.6_Å_of_the_guest_xyz": "O -1.91 0.51 -0.45; O 1.87 -1.02 0.35; Al 0.54 0.62 2.16; O -1.07 -1.80 -1.08; Al 0.53 2.31 -0.15; O 0.98 -0.70 -2.42; Al 2.17 -1.57 -1.31; Al 1.81 0.86 -2.23; Al -2.65 -0.90 -1.30; O -1.02 3.10 -0.41; O 1.92 2.36 -1.30; O 2.29 1.09 2.13; Al 3.06 -0.35 1.43; Al -2.51 2.18 -0.69; Al -0.53 -1.38 -3.06; O -0.61 1.40 3.17; Al -0.45 -3.42 -0.74; O 1.18 -3.11 -1.26"}}}, "0": {"mean_from_its_crystal_eV": {"r²SCAN": 4.21, "r²SCAN+rVV10": 4.19, "PBEsol": 4.51}, "mean_from_the_free_atom_eV": {"r²SCAN": -2.9, "r²SCAN+rVV10": -3.39, "PBEsol": -3.86, "HSE06": -2.37, "DD-PBE0": -2.29}, "r²SCAN_lowest_sites": {"cell 1": {"from_its_crystal_eV": 4.66, "film's_bonds_changed": {"broken": {"Al–O": 5}, "made": {"Al–O": 2}}, "neighbours_Å": "O 2.10, O 2.11, Al 2.47, O 2.66", "guest's_Bader_charge_e": -0.27, "cell's_moment_μB": 1.0, "guest's_Hirshfeld_moment_μB": 0.83, "highest_filled_level": {"over_the_film's_valence_edge_eV": 1.79, "share_on_the_guest": 0.77}, "lowest_empty_level": {"over_the_film's_valence_edge_eV": 3.24, "share_on_the_guest": 0.74}, "atoms_within_3.6_Å_of_the_guest_xyz": "O 0.71 -1.79 -0.81; O -1.36 1.58 0.32; Al 2.18 -0.11 1.15; Al 1.84 -0.68 -1.71; O 0.81 2.48 -0.54; O -2.22 -1.42 0.80; Al -0.91 2.68 -0.97; O 0.79 -0.14 -3.03; O -1.93 -1.66 -1.91; O 0.60 -2.76 1.63; Al -0.53 -2.74 -1.81; O 2.95 0.62 -1.44; O -1.17 1.86 -2.53; Al -3.15 -0.94 -0.72; Al -1.18 -2.87 1.32; Al -2.29 1.76 1.76; O 2.96 -1.62 0.46; O 1.82 -0.43 2.88; Al 1.80 -3.02 0.29; Al 0.57 -1.69 3.05; Al -2.52 -0.62 2.47; O -1.58 0.87 3.12"}, "cell 2": {"from_its_crystal_eV": 4.24, "film's_bonds_changed": {"broken": {"Al–O": 3}, "made": {"Al–O": 1}}, "neighbours_Å": "O 1.99, O 2.10, Al 2.33, Al 2.76", "guest's_Bader_charge_e": -0.27, "cell's_moment_μB": 1.0, "guest's_Hirshfeld_moment_μB": 0.87, "highest_filled_level": {"over_the_film's_valence_edge_eV": 1.81, "share_on_the_guest": 0.69}, "lowest_empty_level": {"over_the_film's_valence_edge_eV": 2.84, "share_on_the_guest": 0.79}, "atoms_within_3.6_Å_of_the_guest_xyz": "O 1.71 -0.48 0.91; O -1.71 0.85 -0.87; Al 1.63 1.34 -0.98; Al -1.38 -0.12 2.39; O -0.90 -1.88 2.01; O -1.22 -2.56 -0.93; O 0.71 2.82 -1.11; O -2.83 0.17 1.49; Al -1.05 2.69 -1.46; Al -0.49 -3.17 0.59; Al 2.64 -1.91 0.33; O 1.22 -3.07 -0.01; O -0.95 1.64 2.82; Al -2.94 1.66 0.47; Al -2.21 0.30 -2.59; O 2.10 0.85 -2.62; Al 3.12 0.60 1.41; O 2.69 -1.74 -1.50; O 3.19 1.60 -0.15"}, "cell 3": {"from_its_crystal_eV": 4.41, "film's_bonds_changed": {"broken": {"Al–O": 1}}, "neighbours_Å": "O 2.00, O 2.05, Al 2.49, O 2.62, Al 3.03", "guest's_Bader_charge_e": -0.33, "cell's_moment_μB": 1.0, "guest's_Hirshfeld_moment_μB": 0.81, "highest_filled_level": {"over_the_film's_valence_edge_eV": 1.47, "share_on_the_guest": 0.7}, "lowest_empty_level": {"over_the_film's_valence_edge_eV": 2.79, "share_on_the_guest": 0.74}, "atoms_within_3.6_Å_of_the_guest_xyz": "O 1.92 -0.24 0.50; O -1.62 0.98 -0.77; Al -0.15 -0.37 -2.45; O -1.47 1.20 1.81; Al 2.14 -1.28 -0.91; Al 2.17 1.42 0.99; O -1.62 -1.39 -2.07; Al -0.74 2.48 -1.49; O 0.28 1.39 -2.63; Al -1.42 -2.56 -0.79; Al -2.78 1.18 0.56; O 1.12 1.80 2.29; O -0.12 3.16 0.18; O 1.21 -1.61 -2.45; Al -0.46 2.78 1.88; O -2.38 -2.46 0.69; Al -1.45 0.08 3.18; O 0.14 -3.45 -0.69"}, "cell 4": {"from_its_crystal_eV": 3.52, "film's_bonds_changed": {"broken": {"Al–O": 17}, "made": {"Al–O": 15}}, "neighbours_Å": "O 1.95, O 2.10, O 2.37, Al 2.41, Al 2.44, O 2.50", "guest's_Bader_charge_e": -0.42, "cell's_moment_μB": 1.0, "guest's_Hirshfeld_moment_μB": 0.76, "highest_filled_level": {"over_the_film's_valence_edge_eV": 1.09, "share_on_the_guest": 0.67}, "lowest_empty_level": {"over_the_film's_valence_edge_eV": 2.35, "share_on_the_guest": 0.69}, "atoms_within_3.6_Å_of_the_guest_xyz": "O -1.81 0.55 -0.48; O 1.86 -0.93 0.28; O -1.06 -1.80 -1.11; Al 0.64 0.71 2.21; Al 0.59 2.36 -0.16; O 0.93 -0.54 -2.26; Al 2.25 -1.54 -1.35; Al -2.63 -0.88 -1.36; Al 1.94 0.91 -2.37; O -0.96 3.11 -0.43; O 1.98 2.31 -1.31; Al -0.48 -1.39 -2.98; O 2.37 1.12 2.06; Al 3.10 -0.34 1.37; Al -2.48 2.26 -0.73; O -0.42 1.79 2.92; Al -0.40 -3.41 -0.79; O 1.21 -3.05 -1.37"}}}, "+1": {"mean_from_its_crystal_eV": {"r²SCAN": 4.06, "r²SCAN+rVV10": 4.0, "PBEsol": 4.15}, "mean_from_the_free_atom_eV": {"r²SCAN": -3.04, "r²SCAN+rVV10": -3.57, "PBEsol": -4.22, "HSE06": -2.94, "DD-PBE0": -3.09}, "r²SCAN_lowest_sites": {"cell 1": {"from_its_crystal_eV": 3.88, "charge_correction_in_that_eV": 0.19, "film's_bonds_changed": {"broken": {"Al–O": 1}}, "neighbours_Å": "O 2.04, O 2.04, O 2.07, O 2.15, Al 2.35", "guest's_Bader_charge_e": 0.28, "cell's_moment_μB": 0, "highest_filled_level": {"over_the_film's_valence_edge_eV": 1.3, "share_on_the_guest": 0.69}, "atoms_within_3.6_Å_of_the_guest_xyz": "O -1.84 0.52 0.70; O 1.92 -0.48 -0.51; O 0.96 1.82 0.21; O -0.51 -2.02 -0.54; Al 0.07 -0.36 2.32; Al 1.39 -2.18 -0.65; Al 2.56 0.96 0.32; O -1.26 2.36 -1.22; Al 0.53 2.57 -1.36; O 0.53 1.35 -2.63; O -2.20 -0.10 -2.17; Al -1.84 -1.87 -1.74; Al -2.16 2.23 0.58; O -0.85 -2.01 2.34; O 0.67 1.49 2.81; Al -0.60 -3.10 0.97; O 1.29 -2.90 0.93; Al -3.33 -0.35 0.48; O 1.72 -0.90 2.79; Al -1.26 1.26 -2.91; Al 0.66 3.01 1.77"}, "cell 2": {"from_its_crystal_eV": 4.35, "charge_correction_in_that_eV": 0.18, "film's_bonds_changed": {"broken": {"Al–O": 1}}, "neighbours_Å": "O 2.05, O 2.08, O 2.08, O 2.14, Al 2.36", "guest's_Bader_charge_e": 0.21, "cell's_moment_μB": 0, "highest_filled_level": {"over_the_film's_valence_edge_eV": 0.85, "share_on_the_guest": 0.72}, "atoms_within_3.6_Å_of_the_guest_xyz": "O 1.18 1.65 0.32; O -0.25 0.27 2.05; O 0.89 0.21 -1.87; O -1.56 -1.46 -0.18; Al -2.30 0.46 0.25; Al -0.23 2.20 1.42; Al 2.44 1.14 -0.91; Al 1.42 -0.39 2.55; O -1.88 2.20 0.72; Al 1.83 -1.43 -1.92; O 2.73 -0.20 1.39; O 2.19 -2.31 -0.35; O 1.27 -2.20 2.25; Al 1.13 -3.12 0.80; Al -1.27 -2.72 -1.65; O 0.44 -2.61 -2.19; Al -1.88 -2.63 1.20; Al -1.62 -0.42 3.05; O -2.95 0.00 1.90; Al 0.87 1.60 -3.04; O 3.33 -0.41 -1.28"}, "cell 3": {"from_its_crystal_eV": 4.01, "charge_correction_in_that_eV": 0.18, "film's_bonds_changed": {"broken": {"Al–O": 1}, "made": {"Al–O": 1}}, "neighbours_Å": "O 2.09, O 2.13, O 2.14, O 2.15, Al 2.52, Al 2.53", "guest's_Bader_charge_e": 0.25, "cell's_moment_μB": 0, "highest_filled_level": {"over_the_film's_valence_edge_eV": 1.68, "share_on_the_guest": 0.75}, "atoms_within_3.6_Å_of_the_guest_xyz": "O -0.05 -2.05 0.44; O -1.97 -0.42 0.71; O -0.30 2.12 -0.02; O 1.91 0.46 -0.89; Al 2.30 -0.02 1.02; Al -1.90 1.53 0.68; O -2.00 -0.75 -1.89; O 1.47 -0.43 2.54; O 0.74 -2.01 -2.12; Al 2.04 -0.85 -2.14; Al -1.56 -2.23 1.46; Al 0.85 2.81 1.06; O -1.42 1.53 2.46; Al 0.10 0.73 3.17; O -2.65 1.82 -0.98; Al 0.20 -3.26 -0.84; Al -0.88 -1.78 -2.79; Al -3.13 -1.29 -0.61; O 3.05 -1.53 0.49; Al 2.07 2.27 -1.57; O 1.17 2.04 2.58; Al -2.39 0.86 -2.40; O 0.71 2.03 -2.76"}, "cell 4": {"from_its_crystal_eV": 4.01, "charge_correction_in_that_eV": 0.18, "film's_bonds_changed": {"broken": {"Al–O": 17}, "made": {"Al–O": 16}}, "neighbours_Å": "O 1.96, O 2.05, O 2.23, Al 2.44, O 2.51", "guest's_Bader_charge_e": 0.28, "cell's_moment_μB": 2.0, "guest's_Hirshfeld_moment_μB": 1.48, "highest_filled_level": {"over_the_film's_valence_edge_eV": 0.61, "share_on_the_guest": 0.67}, "lowest_empty_level": {"over_the_film's_valence_edge_eV": 1.97, "share_on_the_guest": 0.7}, "atoms_within_3.6_Å_of_the_guest_xyz": "O -1.76 0.70 -0.51; O 1.87 -0.81 0.24; O -1.07 -1.60 -1.13; Al 0.57 0.86 2.21; O 0.94 -0.36 -2.29; Al 2.24 -1.38 -1.40; Al -2.64 -0.68 -1.40; O 2.24 1.34 1.86; Al 1.95 1.09 -2.39; Al -0.48 -1.20 -3.02; Al -0.42 -3.22 -0.82; Al 3.07 -0.13 1.34; O 1.20 -2.91 -1.46; O -0.97 3.32 -0.41; Al -2.43 2.40 -0.73; O 2.03 2.52 -1.37; O -0.40 2.02 2.88"}}}, "+2": {"mean_from_its_crystal_eV": {"r²SCAN": 4.28, "r²SCAN+rVV10": 4.17, "PBEsol": 4.28}, "mean_from_the_free_atom_eV": {"r²SCAN": -2.82, "r²SCAN+rVV10": -3.41, "PBEsol": -4.09, "HSE06": -3.04, "DD-PBE0": -3.36}, "r²SCAN_lowest_sites": {"cell 1": {"from_its_crystal_eV": 5.08, "charge_correction_in_that_eV": 0.84, "film's_bonds_changed": {"broken": {"Al–O": 1}}, "neighbours_Å": "O 1.94, O 1.97, O 2.06, O 2.13, Al 2.47", "guest's_Bader_charge_e": 0.79, "cell's_moment_μB": 1.0, "guest's_Hirshfeld_moment_μB": 0.73, "highest_filled_level": {"over_the_film's_valence_edge_eV": -0.13, "share_on_the_guest": 0.65}, "lowest_empty_level": {"over_the_film's_valence_edge_eV": 0.92, "share_on_the_guest": 0.67}, "atoms_within_3.6_Å_of_the_guest_xyz": "O 1.84 -0.50 -0.40; O -1.76 0.48 0.74; O 1.00 1.79 0.23; O -0.45 -2.02 -0.50; Al 0.11 -0.38 2.43; Al 1.44 -2.24 -0.63; Al 2.63 0.96 0.35; O -1.21 2.31 -1.16; O 0.59 1.34 -2.58; Al 0.57 2.58 -1.33; O -2.11 -0.12 -2.11; Al -1.78 -1.92 -1.72; Al -2.12 2.22 0.64; O -0.81 -1.99 2.35; O 0.72 1.43 2.82; Al -0.55 -3.13 1.01; O 1.33 -2.92 0.97; Al -3.29 -0.40 0.52; Al -1.20 1.23 -2.88; O 1.76 -0.92 2.81; Al 0.71 2.98 1.81"}, "cell 2": {"from_its_crystal_eV": 4.41, "charge_correction_in_that_eV": 0.6, "film's_bonds_changed": {"broken": {"Al–O": 7}, "made": {"Al–O": 9}}, "neighbours_Å": "O 2.01, O 2.08, O 2.12, O 2.13, O 2.63", "guest's_Bader_charge_e": 0.94, "cell's_moment_μB": 1.0, "guest's_Hirshfeld_moment_μB": 0.81, "highest_filled_level": {"over_the_film's_valence_edge_eV": 0.94, "share_on_the_guest": 0.69}, "lowest_empty_level": {"over_the_film's_valence_edge_eV": 2.24, "share_on_the_guest": 0.73}, "atoms_within_3.6_Å_of_the_guest_xyz": "O 0.98 -1.58 -0.78; O 0.02 0.45 -2.03; O -0.12 2.11 0.02; O -0.08 -0.67 2.02; O -2.47 0.56 -0.70; Al 1.31 -0.72 -2.35; Al 1.64 2.32 0.45; Al 0.08 2.38 -1.79; Al -1.80 0.33 -2.37; Al 0.31 -3.14 -0.41; O 3.02 1.13 0.20; O 1.39 2.02 2.19; O -1.16 -3.10 0.55; Al 0.43 0.95 3.26; O 1.88 2.44 -1.57; O -2.87 -0.74 1.94; Al 1.06 -1.74 2.92; O -1.58 2.17 -2.37"}, "cell 3": {"from_its_crystal_eV": 3.57, "charge_correction_in_that_eV": 0.37, "film's_bonds_changed": {"broken": {"Al–O": 16}, "made": {"Al–O": 18}}, "neighbours_Å": "O 2.05, O 2.08, O 2.09, O 2.09, O 2.23", "guest's_Bader_charge_e": 0.89, "cell's_moment_μB": 1.0, "guest's_Hirshfeld_moment_μB": 0.7, "highest_filled_level": {"over_the_film's_valence_edge_eV": 1.41, "share_on_the_guest": 0.58}, "lowest_empty_level": {"over_the_film's_valence_edge_eV": 3.2, "share_on_the_guest": 0.45}, "atoms_within_3.6_Å_of_the_guest_xyz": "O -1.25 -0.36 -1.59; O -0.11 1.98 -0.64; O 0.33 -2.01 0.47; O 1.52 0.13 1.43; O 1.40 -0.59 -1.64; Al -2.59 -0.73 -0.57; O -1.30 1.58 1.87; Al 1.29 -1.58 2.06; Al 1.02 -2.52 -1.11; Al -0.03 -0.70 -2.90; O -0.55 -1.26 2.74; Al 0.00 2.82 1.40; Al 3.09 0.57 0.73; Al 1.56 2.79 -1.05; Al -0.88 0.41 3.23; O 2.94 1.49 -0.84; Al -0.76 2.44 -2.26; Al -1.68 -2.34 1.87; O -2.67 -2.16 0.44; O 1.62 3.09 0.70"}, "cell 4": {"from_its_crystal_eV": 4.08, "charge_correction_in_that_eV": 0.47, "film's_bonds_changed": {"broken": {"Al–O": 18}, "made": {"Al–O": 17}}, "neighbours_Å": "O 1.92, O 2.10, O 2.12, O 2.39", "guest's_Bader_charge_e": 0.96, "cell's_moment_μB": 1.0, "guest's_Hirshfeld_moment_μB": 0.81, "highest_filled_level": {"over_the_film's_valence_edge_eV": 0.74, "share_on_the_guest": 0.8}, "lowest_empty_level": {"over_the_film's_valence_edge_eV": 2.32, "share_on_the_guest": 0.73}, "atoms_within_3.6_Å_of_the_guest_xyz": "O -1.60 0.73 -0.77; O -0.62 -1.45 -1.39; O 1.99 -0.74 -0.08; O -0.19 1.62 1.75; Al -2.31 -0.65 -1.75; O 1.25 -0.24 -2.73; Al 1.30 1.43 2.56; Al 2.48 -1.25 -1.74; Al -0.10 -3.13 -1.14; Al 3.28 -0.13 0.93; O 2.69 1.42 1.55; Al -2.17 2.44 -1.09; O -3.25 -0.59 1.08; O -0.66 3.34 -0.83; Al -0.11 -1.18 -3.35"}}}, "+3": {"mean_from_its_crystal_eV": {"r²SCAN": 5.14, "r²SCAN+rVV10": 4.99, "PBEsol": 5.02}, "mean_from_the_free_atom_eV": {"r²SCAN": -1.96, "r²SCAN+rVV10": -2.58, "PBEsol": -3.35, "HSE06": -2.45, "DD-PBE0": -2.9}, "r²SCAN_lowest_sites": {"cell 1": {"from_its_crystal_eV": 5.46, "charge_correction_in_that_eV": 1.4, "film's_bonds_changed": {"broken": {"Al–O": 9}, "made": {"Al–O": 6}}, "neighbours_Å": "O 1.99, O 2.06, O 2.07, O 2.18, O 2.23", "guest's_Bader_charge_e": 1.31, "cell's_moment_μB": 0, "highest_filled_level": {"over_the_film's_valence_edge_eV": -0.09, "share_on_the_guest": 0.65}, "lowest_empty_level": {"over_the_film's_valence_edge_eV": 1.87, "share_on_the_guest": 0.61}, "atoms_within_3.6_Å_of_the_guest_xyz": "O -0.76 -0.75 -1.68; O -1.53 1.25 -0.58; O 0.88 1.09 -1.52; O 1.62 -1.36 0.51; O -1.44 -0.32 1.67; Al -0.84 1.09 -2.24; O 1.84 1.98 0.92; Al -2.70 0.79 0.66; Al 1.47 2.62 -0.70; Al -2.18 -1.97 0.97; Al 1.06 -2.90 1.17; O 2.42 -0.92 -2.18; O -3.29 -0.89 0.09; O -0.70 -3.02 1.41; O -0.06 3.43 -0.29; Al -2.11 -1.90 -1.97; Al 3.12 -1.47 -0.60; O -1.98 -2.94 -0.57"}, "cell 2": {"from_its_crystal_eV": 5.78, "charge_correction_in_that_eV": 1.56, "film's_bonds_changed": {"broken": {"Al–O": 7}, "made": {"Al–O": 10}}, "neighbours_Å": "O 1.97, O 2.00, O 2.06, O 2.09, O 2.46", "guest's_Bader_charge_e": 1.39, "cell's_moment_μB": 2.0, "guest's_Hirshfeld_moment_μB": 1.44, "highest_filled_level": {"over_the_film's_valence_edge_eV": -0.71, "share_on_the_guest": 0.5}, "lowest_empty_level": {"over_the_film's_valence_edge_eV": 0.71, "share_on_the_guest": 0.66}, "atoms_within_3.6_Å_of_the_guest_xyz": "O 0.95 -1.50 -0.86; O -0.03 -0.73 1.86; O -0.01 2.06 -0.01; O 0.08 0.49 -2.03; O -2.30 0.54 -0.69; Al 1.37 -0.63 -2.48; Al 1.74 2.41 0.43; Al -1.75 0.35 -2.43; Al 0.14 2.42 -1.83; Al 0.37 -3.11 -0.46; O 3.00 1.11 0.18; O -1.11 -3.06 0.50; O 1.44 2.11 2.18; O -2.80 -0.71 1.91; Al 1.11 -1.71 2.85; Al 0.52 1.09 3.31; O 1.94 2.48 -1.59; Al -3.52 -0.43 0.22; O -1.51 2.19 -2.40; Al -2.50 2.47 -0.75"}, "cell 3": {"from_its_crystal_eV": 3.83, "charge_correction_in_that_eV": 1.26, "film's_bonds_changed": {"broken": {"Al–O": 16}, "made": {"Al–O": 19}}, "neighbours_Å": "O 2.01, O 2.04, O 2.05, O 2.07, O 2.08, O 2.36", "guest's_Bader_charge_e": 1.35, "cell's_moment_μB": 0, "highest_filled_level": {"over_the_film's_valence_edge_eV": 0.03, "share_on_the_guest": 0.62}, "lowest_empty_level": {"over_the_film's_valence_edge_eV": 2.59, "share_on_the_guest": 0.52}, "atoms_within_3.6_Å_of_the_guest_xyz": "O 1.18 -0.60 -1.51; O -0.13 1.91 -0.69; O -1.34 -0.41 -1.49; O 1.49 0.05 1.43; O 0.26 -2.01 0.46; O -1.22 1.21 1.62; Al 1.24 -1.69 2.06; Al -2.76 -0.87 -0.62; Al -0.18 -0.79 -2.86; Al 0.91 -2.65 -1.09; Al -0.03 2.70 1.36; O -0.61 -1.40 2.73; Al 3.07 0.49 0.73; Al 1.52 2.71 -1.09; O 2.89 1.38 -0.86; Al -0.90 0.25 3.23; Al -0.82 2.38 -2.30; O 1.59 2.98 0.67; Al 2.54 0.26 -2.43; O -2.72 -2.26 0.42; Al -1.77 -2.47 1.87; O -0.36 1.06 -3.41"}, "cell 4": {"from_its_crystal_eV": 5.49, "charge_correction_in_that_eV": 1.26, "film's_bonds_changed": {"broken": {"Al–O": 19}, "made": {"Al–O": 17}}, "neighbours_Å": "O 1.90, O 1.97, O 2.09, O 2.23", "guest's_Bader_charge_e": 1.4, "cell's_moment_μB": 2.0, "guest's_Hirshfeld_moment_μB": 1.48, "highest_filled_level": {"over_the_film's_valence_edge_eV": -0.54, "share_on_the_guest": 0.65}, "lowest_empty_level": {"over_the_film's_valence_edge_eV": 0.55, "share_on_the_guest": 0.72}, "atoms_within_3.6_Å_of_the_guest_xyz": "O -1.55 0.73 -0.81; O -0.65 -1.48 -1.12; O 1.95 -0.72 -0.13; O -0.18 1.49 1.65; Al -2.29 -0.70 -1.78; O 1.17 -0.19 -2.75; Al 1.33 1.41 2.49; Al 2.46 -1.25 -1.81; O 2.72 1.41 1.48; Al 3.31 -0.12 0.83; O -3.24 -0.63 1.04; Al -2.16 2.48 -1.11; O -0.61 3.33 -0.90; Al -0.15 -3.21 -1.51"}}}}, "doubts": ["Some of these results are doubtful; see the notes after them."], "notes_on_the_results": {"doubts": ["At charge −1, the cells' sites rank quite differently in PBEsol and DD-PBE0 than in r²SCAN, so the mean there is probably too high, and its levels unsure.", "At charge 0, the cells' sites rank quite differently in PBEsol and DD-PBE0 than in r²SCAN, so the mean there is probably too high, and its levels unsure.", "At charge +1, the cells' sites rank quite differently in PBEsol and DD-PBE0 than in r²SCAN, so the mean there is probably too high, and its levels unsure.", "At charge +2, the cells' sites rank quite differently in PBEsol and DD-PBE0 than in r²SCAN, so the mean there is probably too high, and its levels unsure.", "At charge +3, the cells' sites rank quite differently in PBEsol and DD-PBE0 than in r²SCAN, so the mean there is probably too high, and its levels unsure."]}, "run_times": ["the guest's starting places, by geometry alone, 4 runs: 10 to 11 s each on 4 vCPUs (Intel Xeon).", "relaxations with a learned potential, and not DFT, 40 runs (111 atoms): 4 to 22 s each on one shared H100.", "relaxations at each charge, in r²SCAN at the searches' cutoff, in our DFT code, 4 runs (111 atoms): 171 to 208 s each on one H200.", "relaxations at each charge, in r²SCAN at the searches' cutoff, in our DFT code, 22 runs (111 atoms): 365 to 2,438 s each on 4 vCPUs (AMD EPYC, AMD EPYC 9755).", "relaxations of the film with the guest taken out, in r²SCAN at the searches' cutoff, in our DFT code, 12 runs (110 atoms): 95 to 322 s each on 4 vCPUs (AMD EPYC 9755).", "single points in r²SCAN, with the search for lower states, in our DFT code, 12 runs (110 atoms): 35 to 173 s each on 8 vCPUs (AMD EPYC 9755).", "single points in r²SCAN, then r²SCAN+rVV10, then PBEsol, with the search for lower states, in our DFT code, 24 runs (110 to 111 atoms): 32 to 277 s each on 8 vCPUs (AMD EPYC, AMD EPYC 9755, Intel Xeon).", "single points in HSE06, then DD-PBE0, with the search for lower states, in our DFT code, 14 runs (110 to 111 atoms): 12 to 43 s each on one H200.", "single points in HSE06, then DD-PBE0, with the search for lower states, in our DFT code, 10 runs (111 atoms): 25 to 51 s each on one H100.", "the free atom in r²SCAN, in our DFT code (1 atoms): 272 s on 8 vCPUs (AMD EPYC).", "the free atom in r²SCAN+rVV10, in our DFT code (1 atoms): 353 s on 8 vCPUs (AMD EPYC).", "the free atom in PBEsol, in our DFT code (1 atoms): 389 s on 8 vCPUs (AMD EPYC).", "the free atom in HSE06, in our DFT code (1 atoms): 138 s on 8 vCPUs (AMD EPYC).", "the free atom in DD-PBE0, in our DFT code (1 atoms): 117 s on 8 vCPUs (Intel Xeon).", "the guest's own crystal, relaxed in r²SCAN, in our DFT code (1 atoms): 13 s on 8 vCPUs (AMD EPYC).", "the guest's own crystal, relaxed in r²SCAN+rVV10, in our DFT code (1 atoms): 15 s on 8 vCPUs (AMD EPYC).", "the guest's own crystal, relaxed in PBEsol, in our DFT code (1 atoms): 10 s on 8 vCPUs (AMD EPYC)."]}